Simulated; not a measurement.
{"material": "amorphous Si₆₃Ba₂₂Al₁₅ oxynitride with 19% N", "family": "silicate glasses and oxynitrides", "design": {"base": "Si", "second": "Al", "second_percent": 15, "third": "Ba", "third_percent": 22, "fourth": null, "fourth_percent": 0, "nitrogen": 19}, "nominal_atomic_percent": {"Al": 5.87, "Ba": 8.6, "N": 11.57, "O": 49.32, "Si": 24.64}, "method": "One cell of this glass, which learned potentials quenched from the melt and DFT then relaxed. One cell's values scatter about the glass's. Springs kept the hot anions from pairing. So fast a quench leaves more disorder than a real glass has, and the composition may really crystallise or unmix. VASP then calculated the cells in r²SCAN+rVV10 at one k-point, without spin. A cell counts as relaxed if no force is over 0.15 eV/Å. A learned potential proposes how the ions follow a strain or a field, and directions in which it slides are pinned. That can leave one cell's modulus a fifth too high. The moduli are Voigt's averages, an upper bound. Neighbours are counted within 1.32 times the cation's usual distance to its three nearest anions, and their means are over the cations. The mean bond length averages each kind of bond's median. The formation energy is from the elements' crystals and molecules, whose runs had their own cutoff and k-meshes, with no correction. The electrons' responses are plain r²SCAN's. The spectrum is of independent electrons on a finer mesh, with the empty bands raised by HSE06's shift. Tauc's line is fitted where α is 30,000 to 200,000 per cm, and no gap is given where it ends well below the cells' lowest transitions. The index is at 633 nm, from ε∞ in a finite field, with that spectrum's dispersion.", "check_against_measurements": {"summary": "Against measurements on dense films and bulk glasses of oxides and oxynitrides, this method's mean error, and its root-mean-square error in a change, were: density 1% low and 5% (45 cases); Young's modulus 18% low and 21% (29 cases); index 1% high and 3% (34 cases); dielectric constant κ 3% low and 37% (76 cases); Tauc gap 13% low and 23% (31 cases, and 1 with no value). Over amorphous materials of all sorts, they were 1% high and 2% for 50 bond lengths, and 1% high and 13% for 53 coordination numbers. No formation energy or thermal conductivity was compared.", "properties": {"density": {"bar": "met", "least_change_taken_as_resolved": "12%"}, "Young's modulus": {"bar": "missed, with an error in a change of 21% (23% among films), against a bar of 11% and 64% for predicting no change", "least_change_taken_as_resolved": "26%"}, "refractive index": {"bar": "missed, with an error in a change of 4.1% among films, against a bar of 3.5% and 19% for predicting no change", "least_change_taken_as_resolved": "7%"}, "dielectric constant κ": {"bar": "missed, with an error in a change of 37% (45% among films), against a bar of 15% and 90% for predicting no change", "least_change_taken_as_resolved": "45%"}, "Tauc gap": {"bar": "missed, with an error in a change of 23%, against a bar of 9% and 39% for predicting no change", "least_change_taken_as_resolved": "26%"}, "mean bond length": {"bar": "missed, with an error in a change of 2.7% among films, against a bar of 2% and 22% for predicting no change", "least_change_taken_as_resolved": "4%"}, "mean coordination number": {"bar": "missed, with an error in a change of 13% (15% among films), against a bar of 10% and 69% for predicting no change", "least_change_taken_as_resolved": "17%"}}}, "atoms_in_the_cell": {"Al": 6, "Ba": 9, "N": 12, "O": 52, "Si": 26}, "density_g_per_cm3": 3.328, "youngs_modulus_gpa": 81.862, "mean_coordination": 4.854, "mean_bond_length_angstrom": 2.1, "formation_energy_ev_per_atom": -2.745, "static_dielectric_constant": 8.259, "refractive_index": 1.658, "tauc_gap_ev": 5.104, "bulk_modulus_gpa": 57.939, "shear_modulus_gpa": 32.369, "electronic_dielectric_constant": 2.697, "hse06_gap_between_levels_at_gamma_ev": 4.392, "failures": [], "structure_from_the_learned_potential": {"cubic_cell_side_angstrom": 11.638, "positions_angstrom": {"Al": [[7.312, 9.026, 0.892], [2.02, 2.001, 2.097], [7.254, 2.018, 0.337], [9.74, 2.702, 7.604], [3.932, 2.158, 7.719], [4.153, 6.207, 11.205]], "Ba": [[1.419, 3.375, 10.445], [7.988, 11.582, 3.703], [8.815, 6.833, 6.655], [10.339, 10.995, 6.779], [7.749, 10.796, 9.623], [0.612, 7.982, 4.045], [1.418, 10.901, 11.009], [11.132, 2.428, 4.303], [4.172, 6.99, 7.786]], "N": [[11.472, 10.193, 1.334], [3.299, 7.361, 5.032], [0.438, 9.669, 8.765], [7.443, 7.488, 1.82], [5.674, 0.836, 0.476], [0.99, 9.706, 6.005], [5.82, 9.869, 7.614], [5.342, 9.63, 4.725], [6.729, 4.899, 2.664], [9.129, 1.69, 6.165], [7.48, 2.625, 2.059], [4.993, 6.979, 3.256]], "O": [[1.794, 3.644, 1.561], [10.39, 11.503, 3.596], [0.762, 0.727, 5.656], [6.358, 9.046, 11.034], [9.241, 5.794, 0.554], [4.113, 0.479, 7.908], [8.728, 4.117, 7.006], [4.064, 2.629, 10.541], [5.592, 0.572, 5.098], [6.606, 2.916, 5.908], [1.236, 5.156, 7.97], [4.016, 7.858, 10.514], [0.556, 1.089, 2.147], [3.633, 4.689, 4.252], [8.854, 9.652, 0.375], [1.23, 10.632, 3.569], [6.033, 7.657, 5.902], [4.426, 10.418, 9.826], [11.039, 7.027, 8.732], [0.122, 5.381, 0.975], [4.484, 11.459, 2.833], [2.222, 6.135, 2.654], [11.298, 6.501, 6.166], [10.158, 7.91, 1.851], [8.607, 3.636, 4.356], [11.485, 1.299, 10.696], [1.645, 3.814, 5.682], [7.966, 9.587, 5.842], [9.85, 3.728, 2.039], [9.102, 5.789, 3.147], [8.774, 1.316, 11.441], [6.602, 3.137, 10.708], [5.253, 2.706, 3.656], [1.688, 7.591, 7.591], [11.418, 3.096, 7.444], [3.159, 11.272, 5.155], [4.747, 5.135, 9.922], [5.289, 6.212, 0.795], [9.477, 1.95, 9.116], [5.208, 3.155, 8.326], [4.013, 2.595, 5.879], [10.363, 3.586, 11.105], [4.772, 3.273, 1.288], [9.41, 9.078, 8.707], [3.091, 9.642, 7.797], [2.35, 2.83, 8.034], [4.256, 9.997, 0.655], [6.612, 10.333, 1.833], [2.975, 1.309, 0.803], [2.547, 5.654, 0.046], [10.937, 8.532, 10.937], [2.477, 2.278, 3.743]], "Si": [[0.439, 6.553, 7.556], [5.292, 3.582, 9.877], [4.398, 1.959, 0.367], [10.036, 1.968, 10.644], [5.998, 3.393, 2.369], [10.855, 8.624, 9.296], [8.228, 3.059, 5.827], [1.502, 9.267, 7.529], [4.55, 11.085, 4.414], [8.97, 6.78, 1.869], [4.757, 9.248, 10.909], [0.007, 11.241, 2.607], [4.403, 10.556, 8.17], [2.93, 3.355, 4.795], [4.868, 7.967, 4.656], [5.453, 2.176, 5.126], [3.503, 6.245, 3.763], [8.357, 4.165, 2.809], [10.321, 4.6, 0.75], [1.715, 5.231, 1.359], [1.229, 3.679, 7.247], [5.245, 11.098, 1.425], [6.404, 9.358, 6.135], [10.368, 9.14, 0.722], [1.524, 11.058, 5.155], [6.147, 6.414, 2.123]]}}, "structure_relaxed_by_dft": {"cubic_cell_side_angstrom": 11.6, "positions_angstrom": {"Al": [[7.311, 9.013, 0.89], [1.982, 1.988, 2.078], [7.227, 1.979, 0.343], [9.686, 2.673, 7.588], [3.925, 2.155, 7.678], [4.155, 6.174, 11.159]], "Ba": [[1.409, 3.314, 10.411], [7.984, 11.492, 3.729], [8.743, 6.892, 6.873], [10.327, 10.975, 6.768], [7.724, 10.825, 9.557], [0.576, 8.018, 4.022], [1.452, 10.809, 10.992], [11.08, 2.448, 4.281], [4.088, 6.874, 7.748]], "N": [[11.488, 10.12, 1.385], [3.238, 7.355, 5.008], [0.46, 9.644, 8.738], [7.438, 7.483, 1.839], [5.636, 0.818, 0.474], [1.007, 9.721, 5.978], [5.848, 9.886, 7.618], [5.323, 9.604, 4.732], [6.702, 4.889, 2.639], [9.079, 1.68, 6.142], [7.442, 2.612, 2.052], [4.972, 6.967, 3.27]], "O": [[1.776, 3.639, 1.576], [10.391, 11.415, 3.653], [0.785, 0.79, 5.676], [6.356, 9.028, 10.997], [9.184, 5.761, 0.499], [4.09, 0.482, 7.895], [8.7, 4.108, 7.0], [4.056, 2.599, 10.467], [5.612, 0.587, 5.082], [6.575, 2.967, 5.858], [1.22, 5.155, 7.907], [4.013, 7.818, 10.458], [0.498, 1.11, 2.127], [3.588, 4.682, 4.215], [8.86, 9.632, 0.394], [1.306, 10.681, 3.56], [5.952, 7.632, 5.95], [4.395, 10.383, 9.805], [11.014, 7.01, 8.734], [0.11, 5.345, 0.895], [4.446, 11.412, 2.832], [2.182, 6.144, 2.617], [11.194, 6.541, 6.147], [10.153, 7.846, 1.833], [8.594, 3.603, 4.32], [11.457, 1.244, 10.673], [1.616, 3.798, 5.645], [7.954, 9.503, 5.834], [9.813, 3.682, 1.979], [9.089, 5.729, 3.094], [8.748, 1.267, 11.424], [6.606, 3.088, 10.654], [5.196, 2.697, 3.618], [1.666, 7.581, 7.534], [11.369, 3.073, 7.467], [3.183, 11.296, 5.196], [4.778, 5.106, 9.891], [5.265, 6.245, 0.804], [9.436, 1.848, 9.074], [5.224, 3.137, 8.265], [3.995, 2.601, 5.848], [10.31, 3.543, 11.009], [4.743, 3.272, 1.247], [9.38, 9.049, 8.708], [3.117, 9.582, 7.748], [2.358, 2.845, 8.001], [4.238, 9.931, 0.668], [6.593, 10.301, 1.84], [2.932, 1.31, 0.772], [2.553, 5.609, 0.016], [10.951, 8.528, 10.917], [2.454, 2.24, 3.721]], "Si": [[0.415, 6.551, 7.516], [5.301, 3.549, 9.822], [4.369, 1.944, 0.345], [10.0, 1.909, 10.603], [5.962, 3.391, 2.345], [10.839, 8.611, 9.281], [8.202, 3.065, 5.801], [1.517, 9.254, 7.491], [4.549, 11.068, 4.42], [8.945, 6.737, 1.837], [4.75, 9.205, 10.87], [0.031, 11.21, 2.626], [4.399, 10.522, 8.148], [2.906, 3.334, 4.757], [4.822, 7.948, 4.671], [5.439, 2.192, 5.092], [3.458, 6.245, 3.739], [8.331, 4.133, 2.777], [10.268, 4.563, 0.692], [1.696, 5.22, 1.326], [1.209, 3.661, 7.216], [5.218, 11.051, 1.429], [6.38, 9.322, 6.141], [10.366, 9.102, 0.744], [1.552, 11.086, 5.159], [6.13, 6.417, 2.134]]}}, "run_times": ["melt and quench on the learned potential PET-MAD-S 1.6 (with VASP's single points, to correct its pressure), 6 runs (102 to 105 atoms): 5,887 to 6,393 s each on 4 vCPUs (AMD EPYC).", "r²SCAN+rVV10 relaxation in VASP, 6 runs (102 to 105 atoms): 306 to 1,103 s each on 16 vCPUs (AMD EPYC, Intel Xeon).", "r²SCAN response to a field in VASP, 4 runs (102 to 105 atoms): 1,110 to 2,342 s each on 16 vCPUs (AMD EPYC).", "r²SCAN+rVV10 force constants in VASP, 4 runs (102 to 105 atoms): 441 to 1,189 s each on 16 vCPUs (AMD EPYC).", "r²SCAN+rVV10 elastic constants in VASP, 6 runs (102 to 105 atoms): 687 to 1,644 s each on 16 vCPUs (AMD EPYC).", "HSE06 levels in VASP, 4 runs (102 to 105 atoms): 150 to 221 s each on 16 vCPUs (AMD EPYC).", "r²SCAN optical spectrum in VASP, 4 runs (102 to 105 atoms): 616 to 788 s each on 16 vCPUs (AMD EPYC)."]}